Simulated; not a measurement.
{"title": "HCl breaking its H–Cl bond, on bare Ta(110)", "sort": "an etchant's dissociation", "process": "chemical etching, by neutral molecules or atoms in a vacuum, with no ions, light or solvent", "equation": "the surface + HCl(g) → Cl (on 3 Ta) + H (on 3 Ta)", "notation": "A star marks an atom that is bound to the rest of the solid, a dot a dangling bond, and (g) one molecule or atom in the gas.", "surface": "bare Ta(110).", "molecules": ["HCl, hydrogen chloride"], "series": [{"series": "A molecule breaks one of its bonds on a bare surface (the surface: bare Ta(110))", "what_changes": "the etchant", "here": "HCl"}, {"series": "A molecule breaks one of its bonds on a bare surface (the etchant: HCl)", "what_changes": "the surface and its site", "here": "bare Ta(110)"}], "method": {"slab": "The slab was cut from the bulk crystal, with 4 atomic layers. The lowest 2 are held at the bulk's places. For this record DFT relaxed all but the 32 held atoms of the slab's 64 (Ta₆₄), in a periodic cell of 11.41 by 11.41 Å at 109° (1.23 nm²) that is 25 Å high.", "dft": "Plane-wave PAW DFT, with a cutoff of 510 eV (around which the plane waves fade out), a 3×3 mesh of k-points shifted from Γ by 0.5 and 0.5 of a step, Gaussian smearing of 0.2 eV and a dipole correction. Each gas is one molecule in a box, at the same cutoff. Structures were converged on r²SCAN+rVV10's own forces, to 0.03 eV/Å unless a doubt says otherwise, by our optimiser, in which a learned potential only chooses the next point. Each energy is then a single point with a search for lower electronic states, magnetic ones included. The values in rev-vdW-DF2 and RPBE are such single points on r²SCAN+rVV10's structures, and not those methods' own minima or saddles. RPBE has no dispersion term, so can put a state that dispersion binds, as it does a large adsorbed molecule, far too high.", "search": "Paths were searched with the potential PET-MAD (PET-MAD-S 1.6, learned from r²SCAN without spin), with D3(BJ) added. From 2 choices of reacting atoms it relaxed 80 poses with the bonds half made, tried to climb from 10 of them to saddles, and drove the bonds from 10 other starts, and found 10 paths, repeats included. One of the lowest paths was then tried in DFT. A lower path, or another reaction altogether, may exist. Any barrier between the gas and the path's start wasn't searched for in DFT. Beside those counts, a second search from 31 new starts, with another learned potential, offered DFT no further path. The lowest product was sought from poses of the whole gas, and then by 356 relaxations in another learned potential, with the fragments set down at random sites or as in like cases' products. DFT relaxed 4 of the forms that those searches gave. The times that are listed leave out those searches' runs on the potentials.", "zero_point_terms": "They are harmonic, from the vibrations of 4 atoms at and around the reacting bonds, with all the others held."}, "known_errors": ["This sort of step hasn't been checked against measurements. Where 17 saddles from the same search were set against experiments, mostly for small molecules on silicon and metals, r²SCAN+rVV10's energy from the gas was off by 0.38 eV on average (70% of their mean size), and too low in 16. In a related check of 14 measured bonds of H, O, Cl and I atoms to metals, r²SCAN+rVV10 overbound by a mean 12% (28% in the four with a halogen), where RPBE erred by 5%.", "In a random 44 steps with a whole barrier, a harder search from another seed moved that by a mean 0.04 eV (3%), and lowered no highest saddle by over 0.05 eV, but in two it found only a barrier 0.3 or 0.5 eV (5 or 48%) higher. Of eight with a partial or stray path, it lowered one by 1.05 eV (75% of those barriers' mean). Of 11 with no barrier, it gave a saddle in one. ", "Energies are electronic ones, extrapolated to no smearing, with no zero-point, thermal or entropy terms and no spin–orbit coupling. They hold for this slab and coverage, and the slab's size wasn't varied for this case."], "reacting_bonds": {"mechanism_searched": "One H–Cl bond parts. The halves were drawn towards open atoms of the surface, but are free to end anywhere, or to part further.", "site_and_mechanism": "with Cl drawn to Ta and H to Ta", "bonds_to_break": ["Cl65–H66"], "pairs_that_the_search_drew_together": ["Ta49–Cl65", "Ta54–H66"]}, "outcome": "No barrier was found along this path. DFT followed it downhill to the reacted state. It starts 0.18 eV below the reactants apart, with the gas's nearest atom 3.4 Å from one of the surface's.", "values": [{"quantity": "barrier from the path's start to its end", "definition": "No saddle was found, in r²SCAN+rVV10. The other methods didn't test that.", "eV": {"r²SCAN+rVV10": 0.0}}, {"quantity": "reaction energy", "definition": "The energy of the path's end less that of the reactants apart. It's negative where the step releases energy. The product is the minimum in which this path ends, and may not be the lowest.", "eV": {"r²SCAN+rVV10": -3.92, "rev-vdW-DF2": -3.42, "RPBE": -2.84}, "agreement": "The slab's 2 methods with dispersion agree on the sign, and span 0.50 eV, or 13% of r²SCAN+rVV10's value. RPBE, without dispersion, has the same sign as r²SCAN+rVV10.", "zero_point_term_to_add_eV": {"r²SCAN+rVV10": 0.04}}], "notes": ["A separate search over sites and conformers found no product of this equation alone that lies more than 0.05 eV below this path's."], "states": {"about": "All of these are r²SCAN+rVV10's, unless a key names another method. An atom's number is its place in the cell, and a bonded neighbour is any atom within about 1.3 times the sum of the covalent radii, which at a saddle can be a mere contact. Energies count from the surface before the step, with any arriving gas far away. Stiff vibrations are the harmonic ones above 1300 cm⁻¹, of the atoms around the reacting bonds alone. Where a molecule has no bound empty level, its LUMO is a state of its box. A d band's centre is taken from 10 eV below the Fermi level to 5 eV above. The dipole is the whole cell's, and is positive where its positive end is on top.", "in_order": [{"state": "the surface before the step", "is": "a minimum", "bonded_neighbours_Å": {"Ta49": "10 Ta at 2.78 to 3.29", "Ta54": "10 Ta at 2.78 to 3.29"}, "bader_charges_e": {"Ta49": -0.13, "Ta54": -0.13}, "work_function_eV": 4.98, "d_band_centres_from_the_fermi_level_eV": {"Ta49": 0.65, "Ta54": 0.65}, "dipole_e_Å": 0.04}, {"state": "the arriving gas", "is": "a molecule of HCl", "lengths_Å": {"Cl65–H66": 1.28}, "stiff_vibrations_per_cm": [2972], "bonded_neighbours_Å": {"Cl65": "H66 1.28", "H66": "Cl65 1.28"}, "bader_charges_e": {"Cl65": -0.29, "H66": 0.29}, "homo_lumo_gap_eV": {"r²SCAN+rVV10": 7.77}}, {"state": "the path's start", "is": "no minimum, but the point from which DFT's free relaxation began, as the potential's search placed it", "energy_eV": -0.18, "lengths_Å": {"Cl65–H66": 1.29, "Ta49–Cl65": 4.64, "Ta54–H66": 3.37}}, {"state": "the path's end", "is": "a minimum", "energy_eV": -3.92, "lengths_Å": {"Cl65–H66": 3.58, "Ta49–Cl65": 2.52, "Ta54–H66": 2.05}, "bonded_neighbours_Å": {"Ta49": "H66 2.02, Cl65 2.52, 10 Ta at 2.80 to 3.49", "Ta54": "H66 2.05, 10 Ta at 2.79 to 3.32", "Cl65": "Ta49 2.52, Ta64 2.53, Ta61 2.72", "H66": "Ta53 2.01, Ta49 2.02, Ta54 2.05"}, "bader_charges_e": {"Ta49": 0.33, "Ta54": 0.1, "Cl65": -0.72, "H66": -0.6, "sum over the atoms from the gas": -1.33}, "work_function_eV": 4.81, "dipole_e_Å": 0.16, "other_bonds_since_the_reactants": "Ta49–H66, Ta53–H66, Ta61–Cl65 and Ta64–Cl65 formed"}]}, "structures": {"about": "Positions in Å of the reacting groups and the atoms that hold them, with the vacuum along +z. The minima and saddles are r²SCAN+rVV10's. The slab is periodic in its plane, so two bonded atoms may be printed a cell apart.", "the path's start": "Ta49 3.81 5.38 12.89; Ta53 6.66 5.38 12.89; Ta54 5.71 8.06 12.89; Ta61 0.95 5.38 12.89; Ta64 1.90 2.69 12.89; Cl65 4.89 6.75 17.20; H66 5.09 6.73 15.92", "the path's end": "Ta49 3.85 5.49 12.97; Ta53 6.68 5.35 12.87; Ta54 5.69 8.05 12.92; Ta61 0.91 5.40 12.92; Ta64 1.85 2.62 12.93; Cl65 2.56 4.24 14.74; H66 5.35 6.35 14.01"}, "run_times": ["search for the step's paths with the learned potential PET-MAD and D3(BJ) (66 atoms): 232 s on 16 vCPUs (AMD EPYC).", "starts for a second search with the learned potential PET-MAD and D3(BJ) (66 atoms): 169 s on 8 vCPUs (Intel Xeon).", "searches for saddles and their ends with a learned potential, and not DFT (66 atoms): 17 s on one shared H100.", "r²SCAN+rVV10 relaxation, with the learned potential PET-MAD choosing the steps, 5 runs (64 to 66 atoms): 275 to 497 s each on 16 vCPUs (AMD EPYC, AMD EPYC 9755, Intel Xeon 6975P-C).", "r²SCAN+rVV10 single point, with a search for lower electronic states, 7 runs (64 to 66 atoms): 1,497 to 4,232 s each on 16 vCPUs (AMD EPYC 9755, Intel Xeon).", "r²SCAN+rVV10 relaxation of a molecule in the DFT code, with the learned potential PET-MAD choosing the steps (2 atoms): 11 s on 8 vCPUs (AMD EPYC).", "r²SCAN+rVV10 single point of a molecule in the DFT code, with a search for lower electronic states (2 atoms): 14 s on 8 vCPUs (AMD EPYC).", "r²SCAN+rVV10 search for saddles and their ends in the DFT code, with the learned potential PET-MAD choosing the steps (66 atoms): 3,049 s on 16 vCPUs (Intel Xeon 6975P-C).", "rev-vdW-DF2 single point of a molecule in the DFT code, with a search for lower electronic states (2 atoms): 8 s on 8 vCPUs (AMD EPYC).", "RPBE single point of a molecule in the DFT code, with a search for lower electronic states (2 atoms): 5 s on 8 vCPUs (AMD EPYC).", "rev-vdW-DF2 single point, with a search for lower electronic states, 2 runs (64 to 66 atoms): 586 to 841 s each on 16 vCPUs (AMD EPYC, Intel Xeon 6975P-C).", "RPBE single point, with a search for lower electronic states, 2 runs (64 to 66 atoms): 722 to 914 s each on 16 vCPUs (AMD EPYC).", "r²SCAN+rVV10 force constants by finite differences in the DFT code, 2 runs (64 to 66 atoms): 1,358 to 1,718 s each on 16 vCPUs (Intel Xeon, Intel Xeon Platinum 8488C).", "r²SCAN+rVV10 force constants by finite differences in the DFT code (2 atoms): 21 s on 8 vCPUs (AMD EPYC)."]}